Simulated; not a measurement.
{"formula": "Sr2LaMn3O9", "space_group": "C2/c", "property": "altermagnetism and spin splitting", "method": {"name": "r²SCAN+U (U = 1.7 eV on Mn)", "program": "dft", "known_error": "Its classing of a given order agreed with a second analysis for all 137 antiferromagnets in our tests, so it is as sure as the calculated order and structure."}, "notes": ["The remaining notes are on the crystal's structure and ground state.", "r²SCAN+U can choose the wrong magnetic order, or give one to a crystal that really has none."], "caution": "The crystal's structure or ground state is in some doubt; see the notes after the results.", "values": {"is_altermagnet": false, "largest_spin_moment_within_a_sphere_μB": 3.0, "best_other_order_less_best_altermagnet_meV_per_magnetic_atom": -60}, "structure": {"cell": {"a": 9.327, "b": 5.497, "c": 13.296, "beta": 88.86}, "sites": [["Sr", "8f", 0.1666, 0.5039, 0.417], ["La", "4e", 0, 1.008, 0.25], ["Mn", "4a", 0, 0, 0], ["Mn", "8f", 0.1669, 0.5044, 0.1652], ["O", "4e", 0, 0.4683, 0.25], ["O", "8f", 0.0703, 0.2387, 0.5934], ["O", "8f", 0.0937, 0.2573, 0.0816], ["O", "8f", 0.1652, 0.0387, 0.4151], ["O", "8f", 0.2369, 0.2325, 0.7554]], "relaxed_in": "r²SCAN+U (U = 1.7 eV on Mn)", "starting_structure": "a guess, made by putting other elements into another crystal's structure, and relaxing or resizing it with learned potentials"}, "ground_state": {"method": "r²SCAN+U", "program": "dft", "energy_above_hull_meV_per_atom": 3, "magnetic_order": "antiferromagnetic"}, "notes_on_the_results": {"notes": ["In the calculated order, spins are opposed in all of the Mn1–Mn2 pairs at 3.77 Å and in all of the Mn2–Mn2 pairs at 3.81 Å. An element's sites are numbered as they come in the structure. The real crystal's pattern can be another.", "It isn't an altermagnet, since a translation takes one spin's atoms to the other's, which makes the two spins' bands the same at every k-point. Of the orders that were searched, the best altermagnet lies 60 meV per Mn higher. That compares the best order of each sort on the structure and k-points of the search's rougher runs, and so leaves out what each gains by relaxing.", "The remaining notes are on the crystal's structure and ground state.", "Against the structure on which the magnetic orders were first compared, the lowest one's relaxation strains the crystal by up to 1.3% and shifts atoms by up to 0.15 Å.", "The crystal comes out as a metal with its U, which suits insulators: a U favours moments, and an order of charges or orbitals that would open a gap can be missed."]}}